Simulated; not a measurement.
{"formula": "La2Pd2GeSb", "space_group": "P-6m2", "property": "optical response and colour of a metal", "method": {"name": "r²SCAN", "program": "dft", "known_error": "In our tests on 21 metals, its reflectance near 633 nm missed the measured one by 4 percentage points in the median, but by 19 to 28 in copper, TiN and AuAl₂, and in an earlier test by 38 in VN."}, "notes": ["The spectrum is that of independent particles, without local fields or spin–orbit coupling. The free electrons' damping isn't calculated, but taken as 0.1 eV. The transitions between bands are smeared by 0.1 eV, and their lifetimes, which would smooth peaks and dips, are left out.", "A reflectance is a flat surface's at normal incidence, and the colour is that of its mirror reflection in daylight. They and ε are means over polarisations. The film is free-standing and has that mean ε, and the sunlight is AM1.5G. The sphere is far smaller than the wavelength, and a value for a range is a mean over photon energy. The dip is the lowest clear local minimum from 390 to 750 nm, and its place is only rough.", "r²SCAN misplaces the f levels of La, so the transitions from or to them are unreliable.", "The lowest plasmon is taken as the first energy at which ε₁ rises through zero with an ε₂ under 2, or under 5 if that zero is sharp. The strongest peak of energy loss can lie far higher. Over 8 eV ε₁ often grazes zero, so the plasmon can be many eV wide, and another zero could have counted. Its energy hasn't been tested against measurement."], "values": {"unscreened_plasma_energy_of_free_electrons_eV": 3.08, "least_unscreened_plasma_energy_over_polarisations_eV": 1.25, "polarisation_of_plasmon_and_onset": "across c", "lowest_plasmon_eV": 12.69, "interband_onset_eV": null, "reflectance_percent": {"450 nm": 37, "550 nm": 32, "633 nm": 44, "650 nm": 48}, "permittivity_at_633_nm": {"ε1": -0.94, "ε2": 9.6}, "dip_in_reflectance": {"wavelength_nm": 550, "reflectance_percent": 32}, "interband_ε2": {"0.5 eV": 24, "0.75 eV": 17, "1 eV": 28, "1.25 eV": 22, "1.5 eV": 25, "2 eV": 9.2, "3 eV": 9.9, "5 eV": 7.4}, "plasmonic_quality_−ε1/ε2_at_633_nm": 0.1, "colour_CIELAB": {"L*": 66, "a*": 9, "b*": -2, "C*": 9}, "sunlight_absorbed_by_an_opaque_piece_percent": 50, "daylight_through_a_10_nm_film_percent": 46, "width_of_hyperbolic_range_eV": 0.07, "absorption_of_a_small_sphere_in_water_um2_per_um3": {"400 to 700 nm": 19, "700 to 1350 nm": 6.1}, "mean_interband_ε2_from_800_to_2500_nm": 24}, "structure": {"cell": {"a": 4.479, "c": 8.471}, "sites": [["La", "2g", 0, 0, 0.2632], ["Pd", "1c", "1/3", "2/3", 0], ["Pd", "1f", "2/3", "1/3", 0.5], ["Ge", "1d", "1/3", "2/3", 0.5], ["Sb", "1e", "2/3", "1/3", 0]], "relaxed_in": "r²SCAN", "starting_structure": "a calculated one from the Open Quantum Materials Database"}, "ground_state": {"method": "r²SCAN", "program": "dft", "energy_above_hull_meV_per_atom": 24, "magnetic_order": "none"}, "notes_on_the_results": {"notes": ["The free electrons' plasma energy is 3.08 eV (3.7 across c and 1.2 along c). The plasmon is given for light polarised across c, where the crystal conducts best. That polarisation's ε₁ first rises through zero at 1.19 eV, but with an ε₂ of 22 that is too damped to count as a plasmon. The lowest zero that is sharp, or has little loss, is the plasmon at 12.69 eV.", "Up to 8 eV, the mean ε₂ of the transitions between bands has local peaks of 28 at 1.0 eV and 12 at 3.5 eV. For light polarised across c, the ε₂ of the transitions between bands is already over 1 at 0.3 eV, the lowest energy that is looked at, so no onset is given. A clear window, in which it stays under 1 just above the plasmon, is looked for only where the plasmon lies under 5 eV.", "At 633 nm, by axis, ε is −1.6 + 7.3i across c and 0.35 + 14i along c. Depending on the polarisation, it reflects 42% across c and 47% along c, a contrast of 5 points.", "Between 0.5 and 5 eV, a small sphere of it in water absorbs with its most prominent peak at 1.95 eV, where its cross-section for each volume is 22 μm² per μm³ and ε is −1.8 + 7.4i for the polarisation that absorbs most. By 5 eV that cross-section has risen further, to 61. The sphere's plasmon needs ε₁ near −3.5 and a small ε₂.", "From 0.34 eV to 0.41 eV the crystal is hyperbolic: ε₁ is negative for one polarisation and positive for another, and in both larger in size than ε₂. The loss matters least at 0.36 eV, where ε is −76 + 70i across c and 11 + 8.0i along c. Its lower end is set by the positive ε₁, and just beyond it ε is 9.4 + 10i along c. Its upper end is set by the negative ε₁, and just beyond it ε is −48 + 50i across c."]}, "run_times": {"this_property": ["r²SCAN single point with independent-particle optics (6 atoms, 500 k-points, 120 bands, k·p interpolation between the k-points): 63 s on 4 vCPUs (AMD EPYC)."]}}